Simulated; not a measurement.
{"formula": "PbCN2", "space_group": "Pnma", "property": "one free layer's structure and bands, and the energy to peel it off the crystal", "method": {"name": "r²SCAN+rVV10, with HSE06 for the gap that is marked so", "program": "dft", "known_error": "In our tests its exfoliation energies lay within the wide scatter of measurements for three crystals and 35% under the one measurement for a fourth, the gaps of 11 monolayers were on average a fifth narrower than tunnelling spectra give on a substrate (which itself narrows them), and the ionisation energies of three dichalcogenides were within 0.15 eV of the usual values on a substrate, so that with the narrow gaps their affinities came out 0.4 to 0.6 eV too large, while wide-gap BN's ionisation energy was 1.5 eV too small. Those tests were all without HSE06."}, "notes": ["X lies along the layer's a, and Y along its b.", "Here k is in the reciprocal vectors of the layer's cell.", "The layer's other figures leave out spin–orbit coupling.", "The layer was relaxed with about 14 Å of vacuum between its images, keeping its symmetry, and wasn't tested for distortions or unstable vibrations. Its cell is converged to about 0.3% by its stress, with any steps made between relaxations in fixed cells.", "The space group and the ground state are the bulk crystal's, as are the sizes of the errors in the later notes, though their warnings about the method hold for the layer too.", "The remaining notes are on the crystal's structure and ground state.", "With spin–orbit coupling a gap in r²SCAN+rVV10 is usually too narrow, so it needn't be nearer the real one than the gap without."], "caution": "Some of these results are doubtful; see the notes after them.", "structure": {"free_layer": {"layer_group_in_its_standard_setting": "p2_1/m11", "cell": {"a": 3.852, "b": 5.497, "gamma": 90.0}, "columns": ["element", "x", "y", "height_Å"], "atoms": [["Pb", 0.25, 0.8862, -1.596], ["Pb", 0.75, 0.1138, 1.596], ["C", 0.75, 0.3814, -1.108], ["C", 0.25, 0.6186, 1.108], ["N", 0.75, 0.5876, -1.529], ["N", 0.75, 0.1666, -0.708], ["N", 0.25, 0.8334, 0.708], ["N", 0.25, 0.4124, 1.529]], "relaxed_in": "r²SCAN+rVV10"}, "bulk_crystal": {"cell": {"a": 5.535, "b": 3.83, "c": 11.714}, "sites": [["Pb", "4c", 0.1097, 0.25, 0.1378], ["C", "4c", 0.3814, 0.25, 0.9005], ["N", "4c", 0.0812, 0.25, 0.6425], ["N", "4c", 0.1723, 0.25, 0.9392]], "relaxed_in": "r²SCAN+rVV10", "starting_structure": "a calculated one from the Materials Project"}}, "values": {"exfoliation_energy_meV_per_Å2": 25.8, "exfoliation_energy_meV_per_atom": 68, "layer_band_gap_eV": 2.5, "layer_gap_is_direct": false, "layer_least_direct_gap_eV": 2.67, "layer_valence_top_at": "a point near k = (0.39, 0.5)", "layer_conduction_bottom_at": "Y", "layer_band_gap_hse06_eV": 3.04, "layer_band_gap_with_spin_orbit_eV": 2.23, "layer_ionisation_energy_eV": 4.65, "layer_electron_affinity_eV": 2.15, "layer_magnetic_order": "none", "layer_thickness_between_outermost_nuclei_Å": 3.19, "layer_strain_when_freed_percent": {"least": -0.7, "greatest": 0.6}, "layer_spacing_in_the_crystal_Å": 5.86, "shortest_contact_between_layers_Å": 3.38}, "ground_state": {"method": "r²SCAN+rVV10", "program": "dft", "energy_above_hull_meV_per_atom": 53, "magnetic_order": "none"}, "notes_on_the_results": {"notes": ["Where the edges lie is less sure than the gap, since other valleys may come close.", "In HSE06, by the DFT code, at the same positions and without spin–orbit coupling, the layer's gap is 3.04 eV, indirect by 0.18 eV. The crystal's gap in HSE06 is 2.52 eV.", "In the DFT code's r²SCAN+rVV10, the layer's gap is 2.23 eV with spin–orbit coupling and 2.50 eV without.", "The shortest contact between the crystal's layers is Pb–N, which may be partly a chemical bond, unlike those in the van der Waals crystals of our tests.", "The remaining notes are on the crystal's structure and ground state.", "Spin–orbit coupling narrows the gap in r²SCAN+rVV10 little, if at all. In our tests on such compounds of Pb, Bi or Po, that gap was typically 20 to 30% narrower than HSE06's, which may itself be too wide."]}, "run_times": {"this_property": ["r²SCAN+rVV10 single point, 6 runs: from 8 s to 27 s (both of those: 16 atoms, 72 k-points) on 4 vCPUs, summing to 83 s.", "r²SCAN+rVV10 relaxation in a fixed cell, 4 runs (8 atoms, 24 k-points, cell with vacuum): from 7 s (7 steps) to 11 s (5 steps) on 4 vCPUs, summing to 36 s.", "r²SCAN+rVV10 single point with band energies, 2 runs (8 atoms, bands at 64 k-points, cell with vacuum): 8 s (30 k-points) and 8 s (24 k-points) on 16 vCPUs (AMD EPYC).", "r²SCAN+rVV10 single point with band energies, 2 runs (8 atoms, bands at 34 k-points, cell with vacuum): 14 s (30 k-points) and 14 s (24 k-points) on 4 vCPUs (AMD EPYC).", "HSE06 single point with band energies, 2 runs: 19 s (8 atoms, 30 k-points, bands at 4 k-points) and 27 s (16 atoms, 32 k-points, bands at 3 k-points) on 16 vCPUs (AMD EPYC).", "r²SCAN+rVV10+SOC single point with band energies, 2 runs (8 atoms, 18 k-points): 13 s (bands at 14 k-points) and 19 s (with a search for the band edges over many further k-points) on 16 vCPUs (AMD EPYC).", "Together these used 35 vCPU-minutes."]}}